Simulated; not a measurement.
{"molecule": "RuOCl2", "what": "The cross section and rate for the ionisation of dichlorooxoruthenium by electrons, with its polarisability, in the gas", "formula": "Cl2ORu", "about": "Each species is calculated as one molecule in vacuum, in its lowest form found. Molecules are chosen to fill series, and some have never been made.", "series": ["The ions of MOCl2, in the gas", "The ions of Ru(O)X2, in the gas", "The ions of RuOₙCl2, in the gas", "The ions of RuOClₙ, in the gas"], "method": {"structure": "The lowest form found of the neutral, a singlet, from starts that the learned potential OrbMol-v2 proposed. It was relaxed in ωB97X-D3(BJ), in PySCF.", "cross_section": "The binary-encounter-Bethe (BEB) model of Kim and Rudd (Phys. Rev. A 50, 3954), a formula with no fitted constant, on the binding and kinetic energies of Hartree–Fock orbitals from PySCF 2.15.1. Those are in def2-TZVP. The level with the largest share (76%) of the orbital that ωB97X-D3(BJ)'s ion lacks is moved to ωB97M-V's vertical ionisation energy, as is any that lies above that, and the others keep Hartree–Fock's energies, which are often too deep. The rates depend strongly on those levels, so they're rougher than the peak. It's the total over all the ions that a collision gives, but leaves out excitation followed by autoionisation. Orbitals of like energies are listed together. Atoms beyond Ne have that basis uncontracted, and SBKJC core potentials, after Huo and Kim (Chem. Phys. Lett. 319, 576). Ionisation from those cores is left out.", "on_G₀W₀'s_levels": "The same sum, on ωB97X-D3(BJ)'s orbitals in that basis, with their binding energies from PySCF's G₀W₀ (density-fitted, by analytic continuation), and with no level moved. Each estimates a band of the photoelectron spectrum, without spin–orbit coupling, though beyond about 20 eV a real band often breaks up into satellites. Levels that DFT puts deeper than 40 eV only keep DFT's energies, and are marked so. A level's make-up is Löwdin's, in the free atoms' orbitals. Each spin has levels of its own, which only roughly stand for the ion's multiplets.", "dipole_and_polarisability": "ωB97M-V without its VV10 term, in PySCF, with all electrons in x2c-TZVPPall and diffuse functions. The polarisability is the electronic part alone, from the dipole in small static fields."}, "checks_against_measurements": ["On 1 measured peak cross section of a transition metal's compound, BEB on Hartree–Fock's levels is off by 0.30 Å² (2.0%), but that is too few to judge. BEB on G₀W₀'s levels is off by 9.7%.", "The rates, and the cross sections away from the peak, aren't checked.", "On 23 measured first photoelectron bands of transition metals' compounds (mostly closed shells), G₀W₀ is off by a mean of 0.25 eV (2.6%) and at most 0.7 eV, which passes the limit of 5% that was set beforehand. Their deeper levels aren't checked.", "On 16 measured polarisabilities (of hydrides, halides, three metallocenes and OsO4), ωB97M-V is off by a mean of 0.31 Å³ (3.6%), which passes the limit of 6% that was set beforehand, as do its trends. It had no case like this one, so this counts as unchecked."], "doubts": ["Some of these results are doubtful; see the notes after them."], "vertical_ionisation_energy_eV": {"ωB97M-V": 10.07, "PBE0-D3(BJ)": 9.83, "r²SCAN-D4": 9.5, "B2GP-PLYP-D3(BJ)": 10.08, "CCSD(T)": 9.81}, "Hartree–Fock_orbitals_[binding_eV,kinetic_eV,electrons]": [[11.9, 38.4, 2, "moved to the ionisation energy"], [12.4, 45.9, 2], [12.7, 25.3, 2], [13.4, 25.0, 2], [13.6, 30.5, 2], [14.0, 36.2, 2], [15.6, 44.9, 2], [16.1, 57.7, 2], [18.0, 64.0, 2], [18.1, 53.4, 2], [19.1, 64.7, 2], [29.6, 16.1, 4], [36.3, 85.0, 2], [64.6, 60.7, 4], [66.2, 59.2, 2], [92.6, 37.4, 2], [562.7, 794.6, 2]], "BEB_cross_section_Å²": {"12 eV": 0.228, "15 eV": 1.18, "20 eV": 3.58, "30 eV": 7.16, "50 eV": 10.3, "70 eV": 11.1, "100 eV": 11.0, "200 eV": 9.01, "500 eV": 5.43, "1000 eV": 3.33}, "its_peak": {"eV": 80, "Å²": 11.2}, "BEB_rate_coefficient_for_Maxwellian_electrons_m³_per_s": {"kT = 2 eV": {"value": 1.8e-16, "with_the_methods'_highest_and_lowest_ionisation_energies": [1.8e-16, 2.3e-16]}, "kT = 3 eV": {"value": 1.7e-15, "with_the_methods'_highest_and_lowest_ionisation_energies": [1.7e-15, 1.9e-15]}, "kT = 5 eV": {"value": 1.2e-14, "with_the_methods'_highest_and_lowest_ionisation_energies": [1.2e-14, 1.3e-14]}, "kT = 10 eV": {"value": 7.1e-14, "with_the_methods'_highest_and_lowest_ionisation_energies": [7.1e-14, 7.3e-14]}}, "on_G₀W₀'s_levels": {"G₀W₀_levels_[binding_eV,kinetic_eV,electrons,make-up]": [[10.1, 50.6, 2, "56% Cl 3p, 43% Ru 4d"], [10.3, 55.0, 2, "56% Ru 4d, 27% Cl 3p"], [11.9, 25.7, 2, "96% Cl 3p"], [12.5, 26.6, 4, "88% Cl 3p"], [13.1, 38.9, 2, "65% Cl 3p, 28% O 2p"], [13.1, 43.6, 2, "55% Ru 4d, 44% Cl 3p"], [14.0, 37.3, 2, "62% Cl 3p, 31% Ru 4d"], [15.9, 60.4, 2, "59% O 2p, 38% Ru 4d"], [16.3, 55.0, 2, "47% O 2p, 38% Ru 4d"], [16.6, 69.6, 2, "54% O 2p, 32% Ru 4d"], [25.1, 16.3, 4, "91% Cl 3s"], [30.6, 87.1, 2, "82% O 2s"], [56.1, 60.7, 4, "100% Ru 4p", "DFT's"], [58.5, 59.6, 2, "95% Ru 4p", "DFT's"], [80.4, 37.6, 2, "97% Ru 4s", "DFT's"], [526.7, 793.8, 2, "100% O 1s", "DFT's"]], "BEB_cross_section_Å²": {"12 eV": 0.354, "15 eV": 1.91, "20 eV": 4.93, "30 eV": 9.03, "50 eV": 12.4, "70 eV": 13.2, "100 eV": 12.9, "200 eV": 10.4, "500 eV": 6.22, "1000 eV": 3.79}, "its_peak": {"eV": 76, "Å²": 13.2}, "BEB_rate_coefficient_for_Maxwellian_electrons_m³_per_s": {"kT = 2 eV": 2.8e-16, "kT = 3 eV": 2.5e-15, "kT = 5 eV": 1.7e-14, "kT = 10 eV": 9.1e-14}, "agreement": "Its first level, at 10.06 eV, is within 1% of ωB97M-V's vertical ionisation energy. Its peak is 18% above that on Hartree–Fock's levels, and its rate at kT = 3 eV is 47% above theirs."}, "in_ωB97M-V": {"dipole_moment_D": 1.13, "mean_polarisability_Å³": 10.4}, "atoms_in_ωB97X-D3(BJ)_Å": "Ru 0.000 0.000 0.000; O 0.417 -1.507 0.274; Cl -2.037 0.799 0.163; Cl 1.372 1.604 -0.599", "notes_on_the_results": {"doubts": ["The methods disagree on the spin of RuOCl2: the triplet is lower in r²SCAN-D4, by up to 0.03 eV. The relaxed RuOCl2 is taken as the singlet in every method.", "In the reference determinant of CCSD(T), RuOCl2 is a mixture of spins (⟨S²⟩ is 0.45, against 0.00 for a pure singlet), which makes CCSD(T) less sure.", "In the reference determinant of B2GP-PLYP-D3(BJ), RuOCl2⁺ at the neutral's structure is a mixture of spins (⟨S²⟩ is 1.00, against 0.75 for a pure doublet), which makes B2GP-PLYP-D3(BJ) less sure."]}, "run_times": ["ωB97X-D3(BJ) relaxations of a neutral species, with its vibrations, and its single points in four functionals and with spin–orbit coupling, and its ions at that structure, its Hartree–Fock orbitals and its dipole in small fields, in PySCF (4 atoms): 1,157 s on 4 vCPUs (Intel Xeon).", "ωB97X-D3(BJ) single points of a neutral and its cation, with the neutral's Hartree–Fock orbitals and G0W0 levels, in PySCF (4 atoms): 143 s on 4 vCPUs (Intel Xeon)."]}